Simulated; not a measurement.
{"material": "amorphous Hf₅₉La₃₀Ba₁₁ oxide", "family": "amorphous high-κ oxides", "design": {"base": "Hf", "second": "Ba", "second_percent": 11, "third": "La", "third_percent": 30, "fourth": null, "fourth_percent": 0, "nitrogen": 0}, "nominal_atomic_percent": {"Ba": 4.01, "Hf": 21.53, "La": 10.95, "O": 63.5}, "method": "One cell of this glass, which learned potentials quenched from the melt and DFT then relaxed. One cell's values scatter about the glass's. Springs kept the hot anions from pairing. So fast a quench leaves more disorder than a real glass has, and the composition may really crystallise or unmix. VASP then calculated the cells in r²SCAN+rVV10 at one k-point, without spin. A cell counts as relaxed if no force is over 0.15 eV/Å. A learned potential proposes how the ions follow a strain or a field, and directions in which it slides are pinned. That can leave one cell's modulus a fifth too high. The moduli are Voigt's averages, an upper bound. Neighbours are counted within 1.32 times the cation's usual distance to its three nearest anions, and their means are over the cations. The mean bond length averages each kind of bond's median. The formation energy is from the elements' crystals and molecules, whose runs had their own cutoff and k-meshes, with no correction. The electrons' responses are plain r²SCAN's. The spectrum is of independent electrons on a finer mesh, with the empty bands raised by HSE06's shift. Tauc's line is fitted where α is 30,000 to 200,000 per cm, and no gap is given where it ends well below the cells' lowest transitions. The index is at 633 nm, from ε∞ in a finite field, with that spectrum's dispersion.", "check_against_measurements": {"summary": "Against measurements on dense films and bulk glasses of oxides and oxynitrides, this method's mean error, and its root-mean-square error in a change, were: density 1% low and 5% (45 cases); Young's modulus 18% low and 21% (29 cases); index 1% high and 3% (34 cases); dielectric constant κ 3% low and 37% (76 cases); Tauc gap 13% low and 23% (31 cases, and 1 with no value). Over amorphous materials of all sorts, they were 1% high and 2% for 50 bond lengths, and 1% high and 13% for 53 coordination numbers. No formation energy or thermal conductivity was compared.", "properties": {"density": {"bar": "met", "least_change_taken_as_resolved": "12%"}, "Young's modulus": {"bar": "missed, with an error in a change of 21% (23% among films), against a bar of 11% and 64% for predicting no change", "least_change_taken_as_resolved": "26%"}, "refractive index": {"bar": "missed, with an error in a change of 4.1% among films, against a bar of 3.5% and 19% for predicting no change", "least_change_taken_as_resolved": "7%"}, "dielectric constant κ": {"bar": "missed, with an error in a change of 37% (45% among films), against a bar of 15% and 90% for predicting no change", "least_change_taken_as_resolved": "57%"}, "Tauc gap": {"bar": "missed, with an error in a change of 23%, against a bar of 9% and 39% for predicting no change", "least_change_taken_as_resolved": "26%"}, "mean bond length": {"bar": "missed, with an error in a change of 2.7% among films, against a bar of 2% and 22% for predicting no change", "least_change_taken_as_resolved": "4%"}, "mean coordination number": {"bar": "missed, with an error in a change of 13% (15% among films), against a bar of 10% and 69% for predicting no change", "least_change_taken_as_resolved": "17%"}}}, "known_limit": "In the comparison with measurements, five of nine films with much La or Zr had a calculated κ of 1.6 to 1.8 times the measured one, though two of LaLuO₃ had a third too little. So a rise in κ that comes from adding either may not be real.", "atoms_in_the_cell": {"Ba": 4, "Hf": 22, "La": 12, "O": 66}, "density_g_per_cm3": 8.006, "youngs_modulus_gpa": 122.444, "mean_coordination": 6.737, "mean_bond_length_angstrom": 2.327, "formation_energy_ev_per_atom": -3.754, "static_dielectric_constant": 23.8, "refractive_index": 2.061, "tauc_gap_ev": 5.442, "bulk_modulus_gpa": 123.73, "shear_modulus_gpa": 45.857, "electronic_dielectric_constant": 4.132, "hse06_gap_between_levels_at_gamma_ev": 5.108, "failures": [], "structure_from_the_learned_potential": {"cubic_cell_side_angstrom": 11.469, "positions_angstrom": {"Ba": [[2.525, 0.878, 9.27], [11.267, 3.43, 0.181], [6.722, 1.642, 7.478], [7.435, 5.112, 1.706]], "Hf": [[3.55, 0.537, 5.771], [0.013, 0.005, 6.208], [7.888, 4.164, 5.379], [9.815, 6.653, 7.225], [8.251, 10.357, 1.467], [7.746, 0.069, 4.512], [8.624, 4.367, 9.069], [10.485, 5.587, 3.528], [4.774, 6.385, 3.975], [3.808, 3.946, 6.579], [7.487, 7.772, 4.342], [8.731, 9.712, 7.27], [3.31, 8.717, 9.731], [0.2, 8.787, 8.834], [5.339, 9.572, 6.602], [2.808, 9.864, 3.47], [4.788, 3.533, 9.834], [3.848, 4.219, 1.35], [5.364, 2.519, 3.753], [4.276, 0.349, 0.748], [9.74, 2.273, 3.174], [9.93, 0.73, 9.304]], "La": [[2.252, 7.813, 6.068], [1.755, 5.207, 9.086], [1.674, 2.266, 3.178], [1.67, 6.948, 1.837], [10.635, 9.003, 3.916], [0.253, 10.903, 0.699], [11.085, 3.38, 6.368], [5.827, 6.666, 8.13], [9.598, 7.45, 0.063], [7.441, 1.972, 0.321], [5.036, 8.213, 1.0], [6.635, 10.023, 10.043]], "O": [[6.79, 2.591, 2.47], [9.549, 8.23, 8.642], [4.163, 10.187, 2.074], [4.705, 11.353, 7.34], [5.957, 3.45, 5.629], [2.966, 3.976, 10.76], [10.705, 10.425, 7.967], [1.849, 4.135, 7.036], [0.085, 0.914, 10.363], [1.919, 4.286, 1.833], [6.205, 7.277, 2.789], [1.833, 9.957, 9.053], [9.069, 2.465, 9.814], [4.079, 2.18, 2.079], [4.986, 1.659, 10.691], [4.073, 5.098, 8.467], [5.722, 0.685, 4.602], [8.683, 3.497, 7.104], [9.565, 10.729, 5.541], [4.795, 4.462, 3.275], [1.866, 7.383, 8.989], [8.205, 11.195, 8.616], [11.343, 8.66, 10.77], [4.258, 2.574, 7.999], [1.871, 0.683, 6.737], [3.509, 2.531, 5.101], [3.669, 9.928, 5.391], [7.134, 10.509, 6.138], [6.826, 8.884, 7.982], [9.838, 5.411, 5.614], [8.834, 4.18, 3.608], [0.147, 7.594, 7.103], [10.75, 1.471, 7.599], [11.308, 3.74, 3.816], [7.539, 8.75, 0.348], [3.893, 5.833, 5.751], [8.856, 8.08, 5.927], [8.346, 1.984, 4.884], [9.213, 2.966, 1.355], [3.215, 7.785, 3.767], [0.894, 9.801, 5.306], [1.175, 9.351, 2.462], [6.44, 11.309, 0.844], [11.335, 1.494, 2.024], [11.22, 1.407, 4.822], [8.818, 5.339, 10.808], [9.051, 7.064, 3.256], [6.653, 3.871, 9.149], [10.638, 5.088, 8.43], [10.93, 5.958, 1.532], [4.076, 8.387, 7.716], [5.668, 8.023, 5.325], [2.84, 8.064, 0.079], [3.954, 6.222, 1.79], [4.308, 10.38, 10.627], [7.707, 9.68, 3.454], [8.024, 5.996, 7.934], [0.416, 6.929, 4.065], [2.35, 0.507, 0.61], [5.518, 4.228, 0.161], [8.996, 11.37, 11.271], [6.871, 5.839, 4.848], [8.777, 0.459, 2.735], [2.632, 0.303, 3.941], [5.259, 7.884, 10.091], [9.989, 9.385, 1.658]]}}, "structure_relaxed_by_dft": {"cubic_cell_side_angstrom": 11.43, "positions_angstrom": {"Ba": [[2.517, 0.896, 9.265], [11.228, 3.411, 0.16], [6.705, 1.644, 7.453], [7.389, 5.119, 1.72]], "Hf": [[3.568, 0.545, 5.786], [0.028, 0.009, 6.201], [7.873, 4.156, 5.366], [9.797, 6.631, 7.172], [8.201, 10.327, 1.468], [7.728, 0.082, 4.511], [8.589, 4.365, 9.017], [10.457, 5.56, 3.499], [4.771, 6.37, 3.953], [3.801, 3.939, 6.556], [7.466, 7.76, 4.317], [8.703, 9.667, 7.251], [3.292, 8.673, 9.68], [0.188, 8.745, 8.809], [5.332, 9.532, 6.591], [2.763, 9.835, 3.507], [4.779, 3.505, 9.792], [3.844, 4.197, 1.34], [5.325, 2.523, 3.77], [4.259, 0.348, 0.768], [9.698, 2.267, 3.16], [9.868, 0.731, 9.28]], "La": [[2.256, 7.739, 6.072], [1.737, 5.166, 9.065], [1.66, 2.216, 3.121], [1.674, 6.913, 1.847], [10.602, 8.973, 3.913], [0.264, 10.831, 0.66], [11.063, 3.358, 6.331], [5.813, 6.621, 8.104], [9.543, 7.423, 0.103], [7.406, 1.977, 0.358], [4.999, 8.219, 0.996], [6.579, 10.039, 9.998]], "O": [[6.802, 2.6, 2.542], [9.519, 8.178, 8.609], [4.109, 10.158, 2.078], [4.704, 11.288, 7.378], [5.92, 3.471, 5.648], [2.969, 3.913, 10.731], [10.658, 10.384, 7.942], [1.83, 4.131, 7.014], [0.07, 0.952, 10.331], [1.92, 4.269, 1.82], [6.182, 7.295, 2.77], [1.79, 9.938, 9.089], [8.97, 2.454, 9.767], [4.099, 2.162, 2.063], [5.025, 1.599, 10.604], [4.041, 5.059, 8.448], [5.705, 0.713, 4.675], [8.667, 3.467, 7.089], [9.54, 10.705, 5.52], [4.786, 4.443, 3.266], [1.842, 7.358, 8.869], [8.16, 11.167, 8.564], [11.304, 8.587, 10.752], [4.244, 2.542, 7.955], [1.876, 0.677, 6.745], [3.479, 2.536, 5.084], [3.692, 9.902, 5.389], [7.114, 10.457, 6.116], [6.824, 8.84, 7.968], [9.811, 5.378, 5.571], [8.812, 4.177, 3.584], [0.127, 7.627, 7.012], [10.721, 1.47, 7.581], [11.276, 3.71, 3.774], [7.488, 8.729, 0.348], [3.89, 5.825, 5.739], [8.848, 8.058, 5.877], [8.342, 1.994, 4.897], [9.19, 2.986, 1.338], [3.213, 7.768, 3.747], [0.95, 9.803, 5.231], [1.161, 9.32, 2.44], [6.385, 11.268, 0.883], [11.257, 1.437, 2.011], [11.201, 1.393, 4.803], [8.774, 5.338, 10.758], [9.024, 7.037, 3.208], [6.6, 3.961, 9.064], [10.61, 5.082, 8.397], [10.909, 5.925, 1.508], [4.054, 8.35, 7.693], [5.668, 7.967, 5.327], [2.795, 7.959, 0.032], [3.973, 6.187, 1.773], [4.252, 10.323, 10.622], [7.692, 9.662, 3.451], [7.997, 5.954, 7.809], [0.426, 6.888, 4.062], [2.326, 0.553, 0.65], [5.538, 4.121, 0.172], [8.934, 11.33, 11.203], [6.855, 5.813, 4.769], [8.697, 0.489, 2.708], [2.68, 0.325, 3.947], [5.229, 7.849, 10.055], [9.946, 9.383, 1.662]]}}, "run_times": ["melt and quench on the learned potential PET-MAD-S 1.6 (with VASP's single points, to correct its pressure), 6 runs (96 to 104 atoms): 7,133 to 7,769 s each on 4 vCPUs (AMD EPYC).", "r²SCAN+rVV10 relaxation in VASP, 6 runs (96 to 104 atoms): 757 to 6,359 s each on 16 vCPUs (AMD EPYC, Intel Xeon).", "r²SCAN response to a field in VASP, 4 runs (96 to 104 atoms): 2,568 to 5,658 s each on 16 vCPUs (AMD EPYC, Intel Xeon).", "r²SCAN+rVV10 force constants in VASP, 4 runs (96 to 104 atoms): 1,052 to 3,047 s each on 16 vCPUs (AMD EPYC).", "r²SCAN+rVV10 elastic constants in VASP, 6 runs (96 to 104 atoms): 1,644 to 4,423 s each on 16 vCPUs (AMD EPYC, Intel Xeon).", "HSE06 levels in VASP, 4 runs (96 to 104 atoms): 390 to 535 s each on 16 vCPUs (AMD EPYC).", "r²SCAN optical spectrum in VASP, 4 runs (96 to 104 atoms): 1,054 to 1,636 s each on 16 vCPUs (AMD EPYC, Intel Xeon).", "r²SCAN response to a field in VASP (again, by damped steps, as the Born charges had missed their sum rule) (96 atoms): 5,045 s on 16 vCPUs (AMD EPYC)."]}